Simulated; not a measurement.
{"material": "amorphous SiO₂/largely crystalline HfO₂ with an oxide layer of 75% Rb and 25% Ta", "family": "dipole layers between amorphous silica and largely crystalline hafnia", "design": {"dopant": "Ta", "codopant": "Rb", "share": 75}, "added_cations_1e14_per_cm2": {"Rb": 5.44, "Ta": 1.81}, "method": "Learned potentials made this structure. NEP89 quenched the two films, and PET-MAD relaxed them, and then, with every mass set to 25 u, melted the middle of the stack at 5000 K, held it at 3200 K for 4.5 ps, cooled it to 1400 K in 9 ps and then to 100 K, and relaxed it. r²SCAN at 500 eV (PAW, Γ point, dipole correction) then relaxed it for up to 12 steps, towards 0.12 eV/Å. Atoms tagged 0 stayed where the potentials put them, and those tagged 2 moved as one body. The undoped stacks' and crystalline oxides' values were calculated beforehand in the DFT code, with the same PAW files. A threshold shift is the vacuum step of a blank, which is the same stack with a layer of HfO₂, less this stack's.", "check_against_measurements": "This method missed its check: for six elements, differences between mean shifts were 0.32 V off, where 0.25 was allowed and predicting no change gives 0.44. That supports a large change's direction, and not its size. The other quantities are unchecked. No measured shift was compared for Rb.", "limits": "There is no silicon channel, gate metal or fixed charge, and the layer was put at the interface by hand. The potentials have no explicit long-range electrostatics. PET-MAD's energies favour large dipoles more than r²SCAN's do, so it probably exaggerates differences between layers. The slab's free faces can set its gap. The melt's height is fixed by an assumed volume for each oxide, which the added thickness mostly repeats.", "note": "This is one small glass. Its step scatters from glass to glass by 0.6 to 1.2 V, depending on the layer, so only the mean of many is a prediction. A state's shares are as the DFT code divides it among the atoms, and another division would give other shares.", "zero_of_the_shifts": "The blank only adds HfO₂ to HfO₂, which should shift nothing, yet its vacuum step lies 0.26 ± 0.05 V from that of the stack with no layer, for an unknown cause. So the zero of these shifts is unsure by about that much, and those from the blank were mostly more negative than the measured ones.", "threshold_shift_of_all_cells_V": {"mean": -1.514, "standard_error": 0.102, "cells": 122, "mean_from_the_stack_with_no_layer": -1.242}, "r2SCAN": {"vacuum_step_hafnia_less_silica_eV": -0.638, "slab_gap_eV": 3.675, "highest_filled_state_shares": {"O": 0.95, "Si": 0.03, "Hf": 0.0, "Rb": 0.02, "Ta": 0.0}, "lowest_empty_state_shares": {"O": 0.65, "Si": 0.14, "Hf": 0.02, "Rb": 0.16, "Ta": 0.03}, "threshold_shift_V": -0.933, "largest_force_left_eV_per_angstrom": 0.117, "dopants": {"Rb": {"effective_coordination_number": 5.47, "oxygen_bond_angstrom": 2.927, "share_of_its_oxygens_on_Si": 0.59, "share_of_its_oxygens_on_Hf": 0.45}, "Ta": {"effective_coordination_number": 4.57, "oxygen_bond_angstrom": 1.918, "share_of_its_oxygens_on_Si": 0.11, "share_of_its_oxygens_on_Hf": 0.67}}, "Si_O_Si_bridges": 45, "oxygens_on_one_Si": 6, "O_O_bonds": 0}, "structure_from_the_learned_potentials": {"cell_angstrom": [10.5, 10.5, 30.0], "elements": "O Si Si O O Si Si O O Si O O O O O O Si Si O O O O O Si O O O O O Si O O Si Si Si O O O O O Si O Si O O Si O Si O O O O O O Si Si Si O Si O Si O O O O O Si Si Si O O O O O O O Hf O O Hf Hf O Hf O Hf O O Hf O O O Hf O O Hf O Hf O O Hf O O O O Hf O O O Hf Hf O O O Hf O Hf O Hf O O O Hf O Hf O Hf O O O Hf O O Hf O O Hf O Hf O O O Hf O O O Rb O O Ta Ta O Rb O Rb Rb O O Rb O Rb", "tags": "0111011010010010000011001111000001011000110100110100011000110100110110001221211212112121121222211112112222122112222121112112211212111221221121221111111111111111", "positions_angstrom": [[3.617, 1.126, 7.596], [0.337, 0.831, 11.784], [7.94, 0.725, 12.14], [8.01, 0.713, 10.499], [2.63, 7.328, 5.769], [5.883, 5.933, 12.478], [3.192, 1.588, 11.713], [6.095, 4.151, 6.006], [4.64, 6.135, 13.394], [1.507, 3.139, 6.392], [9.418, 0.23, 6.223], [2.024, 8.31, 10.218], [2.141, 4.634, 6.153], [0.182, 6.115, 6.215], [6.11, 2.87, 10.368], [10.441, 2.784, 6.06], [6.279, 2.517, 6.196], [1.749, 6.162, 6.545], [7.219, 9.412, 7.075], [8.988, 1.961, 8.146], [3.848, 0.224, 12.236], [9.216, 0.694, 18.787], [2.459, 2.173, 5.495], [8.832, 9.543, 7.176], [6.415, 4.362, 12.562], [4.753, 8.519, 11.211], [0.596, 9.749, 11.84], [1.903, 7.024, 16.009], [9.32, 8.074, 6.78], [2.61, 7.685, 8.865], [4.846, 8.746, 6.536], [6.202, 2.205, 7.795], [6.778, 5.261, 6.997], [6.809, 8.546, 13.552], [9.443, 6.507, 7.151], [0.007, 1.305, 10.24], [6.779, 1.762, 12.614], [1.699, 2.822, 7.987], [9.465, 6.393, 8.783], [7.808, 2.2, 5.745], [8.171, 8.035, 16.43], [5.79, 6.152, 10.835], [3.26, 8.761, 6.312], [0.555, 7.019, 12.016], [5.09, 1.649, 5.48], [9.194, 1.832, 6.521], [2.965, 1.639, 10.109], [4.099, 9.148, 12.526], [9.324, 9.931, 8.674], [7.012, 7.127, 12.783], [3.969, 6.852, 9.178], [2.619, 8.9, 7.79], [6.53, 4.688, 8.496], [1.644, 1.705, 12.291], [5.88, 2.967, 11.962], [3.077, 2.262, 8.623], [6.088, 8.315, 7.442], [6.265, 6.781, 6.952], [1.401, 8.298, 11.74], [9.456, 1.161, 12.611], [3.602, 1.123, 5.965], [4.249, 2.743, 12.21], [8.343, 5.433, 6.652], [1.749, 6.509, 8.153], [7.586, 9.747, 12.732], [9.768, 7.864, 16.159], [5.746, 3.326, 8.874], [9.186, 0.892, 9.371], [5.15, 7.425, 10.105], [5.972, 8.356, 9.075], [3.092, 10.142, 5.462], [4.138, 3.494, 8.723], [4.151, 9.718, 20.565], [0.255, 7.904, 22.514], [0.303, 9.655, 24.469], [8.968, 2.436, 17.065], [1.669, 9.654, 22.994], [4.091, 6.071, 20.69], [0.215, 10.328, 16.221], [6.918, 2.647, 23.013], [10.408, 7.909, 20.428], [5.507, 0.902, 22.524], [7.915, 2.712, 18.967], [7.746, 9.402, 17.173], [9.51, 4.398, 24.105], [7.699, 6.596, 17.038], [8.362, 9.651, 24.534], [10.391, 4.429, 20.389], [1.421, 2.515, 17.157], [8.029, 4.397, 22.726], [8.995, 7.912, 18.975], [6.918, 6.148, 23.012], [3.105, 9.652, 24.528], [8.364, 6.151, 24.534], [1.669, 2.653, 22.991], [6.61, 9.7, 20.882], [5.158, 7.902, 20.452], [1.11, 7.9, 18.635], [9.341, 2.612, 20.456], [6.921, 9.649, 23.008], [1.401, 9.593, 20.799], [3.75, 4.446, 18.731], [5.548, 2.647, 24.485], [5.502, 4.396, 22.526], [1.668, 6.154, 22.994], [2.784, 7.904, 22.71], [9.026, 4.517, 18.842], [8.033, 7.899, 22.721], [9.508, 7.9, 24.104], [5.269, 4.354, 20.357], [6.617, 6.094, 20.834], [5.504, 7.893, 22.526], [8.363, 2.647, 24.538], [9.51, 0.9, 24.103], [5.549, 6.145, 24.485], [2.71, 9.723, 19.122], [0.252, 4.402, 22.513], [5.251, 0.99, 20.366], [2.576, 9.534, 17.086], [9.318, 9.646, 20.753], [0.305, 2.653, 24.47], [2.542, 2.74, 19.049], [6.652, 2.675, 20.831], [4.251, 4.401, 24.106], [5.547, 9.649, 24.475], [2.649, 6.103, 19.297], [6.451, 7.921, 18.996], [2.786, 0.901, 22.708], [1.174, 0.766, 18.882], [4.251, 7.9, 24.106], [3.749, 0.996, 18.784], [6.62, 0.978, 18.851], [10.432, 0.827, 20.491], [2.782, 4.406, 22.71], [0.304, 6.151, 24.471], [7.816, 9.608, 19.195], [0.257, 0.907, 22.512], [4.252, 0.9, 24.105], [1.262, 4.549, 18.934], [1.386, 2.627, 20.767], [8.035, 0.9, 22.718], [7.816, 6.193, 19.118], [3.106, 2.652, 24.521], [3.106, 6.154, 24.526], [3.669, 7.838, 18.935], [4.944, 6.538, 16.256], [6.554, 4.32, 18.787], [7.354, 8.29, 15.012], [1.057, 8.429, 16.745], [10.482, 1.305, 17.298], [4.086, 2.697, 20.554], [2.14, 5.528, 13.666], [2.666, 8.473, 12.811], [8.725, 7.914, 10.666], [10.169, 4.933, 16.414], [9.341, 6.163, 20.684], [1.386, 6.273, 20.855], [0.268, 4.659, 10.083], [5.236, 9.046, 13.697], [5.307, 0.192, 16.386]]}, "structure_after_r2SCAN": {"cell_angstrom": [10.5, 10.5, 30.0], "elements": "O Si Si O O Si Si O O Si O O O O O O Si Si O O O O O Si O O O O O Si O O Si Si Si O O O O O Si O Si O O Si O Si O O O O O O Si Si Si O Si O Si O O O O O Si Si Si O O O O O O O Hf O O Hf Hf O Hf O Hf O O Hf O O O Hf O O Hf O Hf O O Hf O O O O Hf O O O Hf Hf O O O Hf O Hf O Hf O O O Hf O Hf O Hf O O O Hf O O Hf O O Hf O Hf O O O Hf O O O Rb O O Ta Ta O Rb O Rb Rb O O Rb O Rb", "tags": "0111011010010010000011001111000001011000110100110100011000110100110110001221211212112121121222211112112222122112222121112112211212111221221121221111111111111111", "positions_angstrom": [[3.617, 1.126, 7.596], [0.279, 0.83, 11.776], [7.866, 0.756, 12.095], [7.957, 0.764, 10.457], [2.63, 7.328, 5.769], [5.787, 6.01, 12.562], [3.132, 1.614, 11.713], [6.095, 4.151, 6.006], [4.455, 6.202, 13.335], [1.507, 3.139, 6.392], [9.418, 0.23, 6.223], [1.967, 8.261, 10.212], [2.141, 4.634, 6.153], [0.182, 6.115, 6.215], [6.091, 2.941, 10.388], [10.441, 2.784, 6.06], [6.279, 2.517, 6.196], [1.749, 6.162, 6.545], [7.219, 9.412, 7.075], [8.988, 1.961, 8.146], [3.78, 0.252, 12.229], [9.013, 1.504, 18.9], [2.459, 2.173, 5.495], [8.832, 9.543, 7.176], [6.306, 4.428, 12.616], [4.673, 8.586, 11.179], [0.524, 9.745, 11.797], [1.764, 7.864, 16.177], [9.32, 8.074, 6.78], [2.61, 7.685, 8.865], [4.846, 8.746, 6.536], [6.202, 2.205, 7.795], [6.778, 5.261, 6.997], [6.707, 8.69, 13.614], [9.443, 6.507, 7.151], [-0.024, 1.313, 10.236], [6.75, 1.828, 12.6], [1.699, 2.822, 7.987], [9.465, 6.393, 8.783], [7.808, 2.2, 5.745], [7.99, 8.79, 16.572], [5.855, 6.285, 10.915], [3.26, 8.761, 6.312], [0.484, 7.031, 12.057], [5.09, 1.649, 5.48], [9.194, 1.832, 6.521], [2.934, 1.652, 10.106], [4.016, 9.18, 12.513], [9.324, 9.931, 8.674], [6.908, 7.162, 13.062], [3.969, 6.852, 9.178], [2.619, 8.9, 7.79], [6.53, 4.688, 8.496], [1.582, 1.704, 12.285], [5.818, 3.026, 11.977], [3.077, 2.262, 8.623], [6.088, 8.315, 7.442], [6.265, 6.781, 6.952], [1.331, 8.3, 11.727], [9.389, 1.136, 12.598], [3.602, 1.123, 5.965], [4.194, 2.765, 12.206], [8.343, 5.433, 6.652], [1.749, 6.509, 8.153], [7.439, 9.769, 12.603], [9.6, 8.679, 16.344], [5.746, 3.326, 8.874], [9.166, 0.895, 9.365], [5.127, 7.47, 10.123], [5.972, 8.356, 9.075], [3.092, 10.142, 5.462], [4.138, 3.494, 8.723], [3.906, 10.598, 20.726], [-0.001, 8.782, 22.662], [0.048, 10.533, 24.617], [8.757, 3.284, 17.217], [1.414, 10.531, 23.142], [3.845, 6.938, 20.85], [0.015, 11.171, 16.358], [6.662, 3.524, 23.161], [10.164, 8.782, 20.58], [5.251, 1.779, 22.672], [7.69, 3.58, 19.104], [7.474, 10.166, 17.238], [9.254, 5.275, 24.253], [7.512, 7.375, 17.221], [8.106, 10.529, 24.683], [10.167, 5.291, 20.541], [1.201, 3.381, 17.282], [7.774, 5.274, 22.874], [8.774, 8.774, 19.108], [6.662, 7.025, 23.16], [2.849, 10.529, 24.677], [8.108, 7.028, 24.682], [1.413, 3.53, 23.14], [6.369, 10.568, 21.002], [4.925, 8.775, 20.6], [0.888, 8.783, 18.777], [9.104, 3.456, 20.578], [6.666, 10.526, 23.156], [1.147, 10.469, 20.936], [3.535, 5.326, 18.868], [5.292, 3.524, 24.633], [5.247, 5.274, 22.674], [1.412, 7.031, 23.142], [2.528, 8.782, 22.858], [8.808, 5.376, 19.002], [7.777, 8.776, 22.869], [9.252, 8.777, 24.252], [5.03, 5.227, 20.505], [6.368, 6.964, 20.984], [5.248, 8.77, 22.674], [8.107, 3.524, 24.686], [9.254, 1.778, 24.251], [5.293, 7.023, 24.633], [2.484, 10.605, 19.284], [-0.003, 5.28, 22.661], [5.027, 1.858, 20.506], [2.376, 10.409, 17.239], [9.053, 10.506, 20.896], [0.05, 3.53, 24.618], [2.314, 3.612, 19.214], [6.408, 3.543, 20.966], [3.996, 5.278, 24.255], [5.292, 10.527, 24.624], [2.424, 6.978, 19.458], [6.22, 8.771, 19.14], [2.531, 1.779, 22.856], [0.959, 1.673, 19.037], [3.996, 8.778, 24.255], [3.535, 1.867, 18.933], [6.405, 1.829, 18.979], [10.185, 1.674, 20.638], [2.527, 5.283, 22.859], [0.048, 7.028, 24.619], [7.574, 10.458, 19.3], [0.002, 1.784, 22.661], [3.997, 1.777, 24.253], [1.041, 5.414, 19.091], [1.141, 3.509, 20.919], [7.779, 1.777, 22.866], [7.602, 7.048, 19.303], [2.85, 3.53, 24.669], [2.85, 7.032, 24.674], [3.44, 8.716, 19.101], [4.807, 7.103, 16.448], [6.328, 5.185, 18.932], [7.288, 8.819, 15.07], [0.889, 9.265, 16.891], [10.278, 2.151, 17.431], [3.842, 3.573, 20.7], [1.992, 5.93, 14.102], [2.584, 8.506, 12.791], [8.615, 7.809, 10.726], [9.903, 5.772, 16.552], [9.099, 7.033, 20.839], [1.138, 7.15, 20.996], [0.428, 4.779, 10.162], [5.111, 9.085, 13.711], [5.042, 0.991, 16.526]]}, "run_times": ["melt and quench of 2 cells with the learned potential PET-MAD, 64 runs (160 atoms): 2,483 to 6,581 s each on 4 vCPUs (AMD EPYC, Intel Xeon).", "r²SCAN relaxation, 122 runs (160 atoms): 119 to 1,539 s each on 16 vCPUs (AMD EPYC, Intel Xeon).", "HSE06 single point, 3 runs (160 atoms): 380 to 467 s each on 16 vCPUs (AMD EPYC)."]}